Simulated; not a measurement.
{"formula": "Y2Rh3PtIn2", "space_group": "P3m1", "property": "plasma frequency and Fermi velocity", "method": {"name": "r²SCAN", "program": "The DFT code and BoltzTraP2 26.3.1", "known_error": "In our tests on 28 metals, its plasma frequencies missed the measured ones by 13% in the median and were mostly too high, most of all in the magnets Fe and FeSn, at 1.7 and 2.6 times the measured."}, "notes": ["BoltzTraP2 interpolated the bands from 429 irreducible k-points. The sums over the Fermi surface are at 300 K, without spin–orbit coupling. The plasma frequency is Drude's, unscreened. All electrons are taken to have one mean free path λ, which isn't calculated. Correlations that make electrons heavier are left out."], "values": {"plasma_frequency_eV": 3.74, "rms_fermi_velocity_1e5_m_per_s": 4.49, "resistivity_times_mean_free_path_1e-16_ohm_m2": 17.2, "lowest_plasma_frequency_eV": 3.06, "highest_plasma_frequency_eV": 4.04, "resistivity_times_mean_free_path_along_best_axis_1e-16_ohm_m2": 15.7, "resistivity_times_mean_free_path_along_worst_axis_1e-16_ohm_m2": 21.0}, "structure": {"cell": {"a": 4.508, "c": 8.882}, "sites": [["Y", "1a", 0, 0, 0], ["Y", "1b", "1/3", "2/3", 0.4949], ["Rh", "1a", 0, 0, 0.3352], ["Rh", "1a", 0, 0, 0.659], ["Rh", "1b", "1/3", "2/3", 0.1622], ["Pt", "1b", "1/3", "2/3", 0.838], ["In", "1c", "2/3", "1/3", 0.248], ["In", "1c", "2/3", "1/3", 0.7404]], "relaxed_in": "r²SCAN", "starting_structure": "a calculated one from the Open Quantum Materials Database"}, "ground_state": {"method": "r²SCAN", "program": "dft", "energy_above_hull_meV_per_atom": 100, "magnetic_order": "none"}, "notes_on_the_results": {"notes": ["The plasma frequency is 4.04 eV in the ab plane and 3.06 along c, with a root mean square of 3.74. On their own k-mesh, these sums have 0.52 states per eV and atom at the Fermi level.", "The resistivity times λ is 15.7 × 10⁻¹⁶ Ω m² in the ab plane and 21.0 along c, with a harmonic mean of 17.2."]}, "run_times": {"this_property": ["r²SCAN single point with band energies (8 atoms, 375 k-points, bands at 69 k-points): 27 s on 4 vCPUs (Intel Xeon).", "r²SCAN single point with band energies, 4 runs (8 atoms, 375 k-points): from 12 s (bands at 192 k-points) to 41 s (bands at 429 k-points) on 16 vCPUs, summing to 1.8 min.", "BoltzTraP2, band interpolation and Boltzmann transport, 3 runs (8 atoms, 7 bands): from 4 s (69 irreducible k-points) to 6 s (429 irreducible k-points) on 4 vCPUs (Intel Xeon), summing to 15 s.", "Together these used 31 vCPU-minutes."]}}